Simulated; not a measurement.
{"formula": "La2S3", "space_group": "Pnma", "property": "point defect", "of": {"defect": "F on S's site", "site": ["S", "4c", 0.0103, 0.25, 0.3903]}, "method": {"name": "r²SCAN+rVV10 supercell at one k-point, searched from several starting structures in PBEsol, corrected for its size, and set against HSE06's band edges", "program": "VASP 6.6.1, with our DFT code for the band edges and the permittivity, and pydefect 0.10.1 for the correction"}, "notes": ["Charges from +1 to −1 were calculated, in a supercell of 80 atoms whose images lie 11.2 Å apart. There, at one mean-value k-point, away from Γ, VASP relaxed 13 defect structures with PBEsol, and then, with r²SCAN+rVV10, the best at each charge that the defect held. A relaxation stops, often at its first step in the second functional, once it is predicted to gain under 4 meV more in the first or 8 meV in the second, and that gain is counted. One that runs out of steps may have up to 50 meV left. The size correction (after Kumagai and Oba) uses a static permittivity of 18 to 20 by axis. Of three sites it is on the one that is lowest at a charge of +1, by 0.13 and 0.29 eV in PBEsol. Its other charges were started only there, and on another site its levels may differ.", "Only the nearest neighbours are listed, so longer bonds may be left out.", "The remaining notes are on the crystal's structure and ground state.", "The gap in r²SCAN+rVV10 is typically 20 to 30% too narrow, by our tests."], "caution": "Some of these results are doubtful; see the notes after them.", "values": {"host_band_gap_eV": 1.73, "stable_charges": [1, 0], "transition_levels": [{"charges": "+1/0", "above_valence_band_eV": 1.71, "below_conduction_band_eV": 0.02, "kind": "shallow donor"}], "formation_energy_with_fermi_level_at_valence_band_top_eV": {"+1": -1.27, "0": 0.44}, "formation_energy_with_fermi_level_in_mid_gap_eV": -0.41, "growth_for_these_energies": {"favours_the_defect": "most", "chemical_potentials_from_elements_at_0_K_eV": {"F": -5.57, "S": -2.83}, "in_equilibrium_with": ["solid LaS from the Materials Project", "solid LaSF from the Materials Project"]}}, "structure": {"cell": {"a": 7.587, "b": 4.15, "c": 15.844}, "sites": [["La", "4c", 0.145, 0.25, 0.2045], ["La", "4c", 0.2645, 0.25, 0.9558], ["S", "4c", 0.0103, 0.25, 0.3903], ["S", "4c", 0.1462, 0.25, 0.7802], ["S", "4c", 0.3714, 0.25, 0.567]], "relaxed_in": "r²SCAN+rVV10", "starting_structure": "a measured one from the Crystallography Open Database"}, "ground_state": {"method": "r²SCAN+rVV10", "program": "our DFT code", "energy_above_hull_meV_per_atom": 0, "magnetic_order": "none"}, "notes_on_the_results": {"notes": ["Aligned by the mean electrostatic potential, HSE06's valence-band top lies 0.32 eV below r²SCAN+rVV10's, and its conduction-band bottom 0.12 eV above r²SCAN+rVV10's, whose gap is 1.29 eV with the supercell's settings. Unless it is said below, a deep level stays put while those edges move, so its depth changes by that edge's shift.", "The level (+1/0) is shallow: no deeper state of its electron was found by a search that began in PBEsol, and a hydrogen-like model with a calculated band mass of 0.49 free-electron masses binds it by roughly 0.019 eV.", "At a charge of +1, it has 3 La at 2.43 to 2.92 Å, where S had 5 La at 2.88 to 3.15 Å (of which 2 La are now 3.84 to 3.97 Å away), and lies 0.7 Å off the site.", "Much of the conduction-band bottom lies on La, whose 4f levels r²SCAN+rVV10 misplaces, so the defect's levels are less sure than usual. At a charge of −1 the extra electrons spread widely from each of the search's usual starting structures that settled in PBEsol, whose conduction band lies too low. So four distorted starting structures were relaxed again at a k-point where that band lies 0.50 eV higher. None gave a settled structure with those electrons localised in the gap. A DX centre isn't ruled out.", "F₂ is taken as no richer than at 1000 K and 1 bar, and all else is at 0 K. With the Fermi level less than 1.27 eV above the valence-band top its energy is below zero, so it would form until it had pushed the Fermi level back.", "The remaining notes are on the crystal's structure and ground state.", "Learned potentials relaxed some other structures of this formula and put them higher, and DFT didn't calculate them, so one may still be lower."], "on_the_method": {"known_error": "Twenty donors' levels were 0.15 eV from measured ones on average, but the seven deeper than 0.1 eV were 0.4 off and the worst 1.4; formation energies were 0.5 eV off for Schottky and Frenkel pairs, nearly all in halides, and a like calculation of neutral oxygen vacancies was 0.8 eV off."}}, "run_times": {"this_property": ["Our DFT code, r²SCAN single point, 2 runs (20 atoms): 29 s (24 k-points) and 52 s (80 k-points) on 4 vCPUs (AMD EPYC).", "Our DFT code, r²SCAN single point with band energies (20 atoms, 24 k-points, bands at 44 k-points): 15 s on 16 vCPUs (AMD EPYC).", "Our DFT code, r²SCAN single point with band energies (20 atoms, 24 k-points, bands at 4 k-points): 21 s on 4 vCPUs (AMD EPYC).", "Our DFT code, HSE06 single point with band energies (20 atoms, 30 k-points, bands at 1 k-point): 2.1 min on 32 vCPUs (AMD EPYC).", "Our DFT code, r²SCAN single point with band energies (20 atoms, 40 k-points, bands at 4 k-points): 22 s on 4 vCPUs (AMD EPYC).", "Our DFT code, r²SCAN DFPT Γ-point phonons, permittivity and Born charges with their ground state (20 atoms, 40 k-points, further k-points of its own for the field's response): 1.7 min on 16 vCPUs (AMD EPYC).", "pydefect, finite-size charge corrections, 11 runs: 1 to 3 s each on 4 vCPUs, summing to 24 s.", "Its runs, timed or not, include those on the perfect crystal, and any on an element, but not those behind its hull of competing phases."]}}